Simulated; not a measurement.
{"formula": "CrNi15Ge4", "space_group": "P4/mmm", "property": "relaxed structure and formation energy", "method": {"name": "r²SCAN", "program": "dft", "known_error": "On magnetic metals in our tests, it missed measured formation enthalpies by 0.08 eV per atom and volumes by 2% on average. Its competing phases and elements may have used any of our builds. Put on one zero, their energies agreed within 0.13 meV per atom in nine of ten, but about one magnetic run in fifty ended in another state."}, "notes": ["A learned potential took the relaxation's first steps, and DFT finished it. No distortion of lower symmetry was looked for, except any that an order of spins or orbitals brings, so the crystal may be unstable against one.", "The hull is built from a list of measured and predicted phases of these elements, in the same method. Most of those were relaxed by a learned potential and then loosely by DFT, which in a few left the potential's cell as it was.", "In our tests the cohesive energies of 22 transition metals missed by 0.4 eV per atom on average, and a compound carries its elements' errors in proportion.", "The states at the Fermi level are averaged over about 0.1 eV.", "A label such as Ni1 counts that element's sites, in the structure's order.", "Our list of phases has no other structure of this formula, so none was compared.", "r²SCAN puts the magnetic metals Cr, Fe and Co too low in energy beside many of their compounds, so one that has been made can seem unstable, most of all where that element is among its competing phases. In our tests, the formation energies of CoSb, Co₂P, Zr₂Co, HfCo₂, FeGe, FeSi and Cr₃Si lay about 0.1 to 0.2 eV per atom above measured ones, but those of Pt's alloys with Cr or Fe (CrPt₃, FePt, FePt₃ and Fe₃Pt) lay about as far below.", "r²SCAN can give a metal moments that are too large, or that the real one lacks, and can choose the wrong order."], "caution": "Some of these results are doubtful; see the notes after them.", "structure": {"cell": {"a": 3.532, "c": 17.63}, "sites": [["Cr", "1a", 0, 0, 0], ["Ni", "1c", 0.5, 0.5, 0], ["Ni", "2e", 0, 0.5, 0.5], ["Ni", "2h", 0.5, 0.5, 0.1996], ["Ni", "2h", 0.5, 0.5, 0.3996], ["Ni", "4i", 0, 0.5, 0.0989], ["Ni", "4i", 0, 0.5, 0.2994], ["Ge", "2g", 0, 0, 0.1998], ["Ge", "2g", 0, 0, 0.4]], "relaxed_in": "r²SCAN", "before_relaxation": {"source": "a calculated one from the Alexandria database", "space_group": "P4/mmm", "cell": {"a": 3.573, "c": 17.817}, "sites": [["Cr", "1a", 0, 0, 0], ["Ni", "1c", 0.5, 0.5, 0], ["Ni", "2e", 0, 0.5, 0.5], ["Ni", "2h", 0.5, 0.5, 0.1986], ["Ni", "2h", 0.5, 0.5, 0.3995], ["Ni", "4i", 0, 0.5, 0.0975], ["Ni", "4i", 0, 0.5, 0.2991], ["Ge", "2g", 0, 0, 0.1997], ["Ge", "2g", 0, 0, 0.4]]}}, "values": {"formation_energy_eV_per_atom": -0.185, "energy_above_hull_meV_per_atom": 11, "cohesive_energy_eV_per_atom": 4.62, "band_gap_eV": 0.0, "states_at_fermi_level_per_eV_per_atom": 0.58, "unenhanced_sommerfeld_coefficient_mJ_per_K2_per_mol_of_atoms": 1.36, "density_g_per_cm3": 9.23, "volume_Å3_per_atom": 11.0, "magnetic_order": "ferromagnetic", "kind_of_order_is_decided_in_this_method": false, "net_moment_μB_per_formula_unit": 1.65, "dimensions_of_bonding": 3, "is_polar": false, "nearest_neighbours_Å": {"Cr–Ni": 2.48, "Ni–Ni": 2.48, "Ni–Ge": 2.49}, "neighbours": {"Cr": "12 Ni (8 at 2.48 and 4 at 2.50 Å) [cuboctahedron]", "Ni1": "8 Ni at 2.48 Å and 4 Cr at 2.50 Å [cuboctahedron]", "Ni2, Ni3, Ni4 and Ni6": "4 Ge at 2.49 to 2.50 Å and 8 Ni at 2.49 to 2.50 Å [cuboctahedron]", "Ni5": "2 Cr at 2.48 Å, 8 Ni (2 at 2.48 and 6 at 2.50 Å) and 2 Ge at 2.51 Å [cuboctahedron]", "Ge1 and Ge2": "12 Ni at 2.49 to 2.51 Å [cuboctahedron]"}, "shortest_distances_of_other_pairs_Å": {"Cr–Ge": 3.52, "Ge–Ge": 3.53, "Cr–Cr": 3.53}, "lowest_mixture_of_other_formulas": [{"formula": "Ni3Ge", "space_group": "Pm-3m", "share_of_atoms": 0.8, "formation_energy_eV_per_atom": -0.244, "structure_is_from": "the Materials Project"}, {"formula": "Ni", "share_of_atoms": 0.15}, {"formula": "Cr", "share_of_atoms": 0.05}], "energy_above_that_mixture_meV_per_atom": 11}, "notes_on_the_results": {"notes": ["The formation energy is relative to antiferromagnetic bcc Cr, ferromagnetic fcc Ni and diamond Ge.", "The relaxed crystal is itself among the listed phases, one from Alexandria.", "The magnetic order is undecided, since the lowest states are too close to rank with confidence."]}, "run_times": {"relaxation_and_ground_state": ["The learned potential PET-OMat, first guess at the structure, which DFT may not use (20 atoms): 8 s on 4 vCPUs (AMD EPYC).", "r²SCAN single point, 2 runs (20 atoms): 35 s (256 k-points, light settings) and 41 s (50 k-points, spin-polarised) on 4 vCPUs (Intel Xeon).", "r²SCAN single point, 11 runs (spin-polarised): from 13 s (20 atoms, 256 k-points, light settings) to 2.5 min (80 atoms, 64 k-points, light settings) on 16 vCPUs, summing to 12 min.", "r²SCAN relaxation (20 atoms, 256 k-points, spin-polarised, 5 steps): 27 s on 16 vCPUs (AMD EPYC).", "r²SCAN single point with band energies (20 atoms, 968 k-points, bands at 130 k-points, spin-polarised): 69 s on 16 vCPUs (AMD EPYC).", "Together these used 3.6 vCPU-hours."]}}